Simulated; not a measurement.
{"formula": "Gd2VO4(PO4)", "space_group": "I-4m2", "property": "magnetic ordering temperature, exchange couplings and magnons", "method": {"name": "r²SCAN fit to collinear orders' energies, with a classical Monte Carlo", "program": "The DFT code and UppASD 6.0.2", "known_error": "Our tests had too few crystals with such spins to give its error."}, "notes": ["These values belong to the calculated collinear order, which may well not be the real one, and another order would have others.", "The couplings are from the energies of collinear orders, with the relaxed crystal held. 14 runs were made, in cells of up to 24 atoms. The k-meshes have 30 to 64 points.", "The Curie–Weiss temperature is much rougher than an ordering temperature, and can have the wrong sign where couplings compete.", "A coupling's neighbours are the number of such pairs that an atom of its first site has, on average.", "With the same couplings, quantum spins S would have mean-field and Curie–Weiss temperatures (S + 1)/S times as large as these classical ones.", "The model leaves out the spins' dipolar energy, which matters where they order at a few kelvin.", "An element's sites are numbered as they come in the structure.", "The remaining notes are on the crystal's structure and ground state.", "In a wide-gap oxide of Ti, V, Nb, Ta, Mo or W, the gap in r²SCAN is typically 0 to 15% below the measured edge of absorption, by our tests.", "r²SCAN can choose the wrong magnetic order, or give one to a crystal that really has none."], "caution": "The crystal's structure or ground state is in some doubt; see the notes after the results.", "values": {"curie_temperature_K": 3.3, "mean_field_temperature_K": 5.2, "curie_weiss_temperature_K": -5.0, "model_keeps_the_order": true, "magnon_bandwidth_meV": 0.43, "mean_spins_with_what_they_induce_μB": {"Gd1": 7.0, "Gd2": 7.0}, "chief_couplings": [{"pair": "Gd1–Gd2", "distance_Å": 3.88, "neighbours": 4, "spins": "opposed", "J_meV": -0.33}, {"pair": "Gd1–Gd2", "distance_Å": 5.87, "neighbours": 4, "spins": "opposed", "J_meV": 0.0}, {"pair": "Gd1–Gd1", "distance_Å": 5.91, "neighbours": 8, "spins": "parallel", "J_meV": 0.0}, {"pair": "Gd1–Gd1", "distance_Å": 6.22, "neighbours": 2, "spins": "parallel", "J_meV": -0.02}, {"pair": "Gd1–Gd1", "distance_Å": 7.11, "neighbours": 4, "spins": "parallel", "J_meV": -0.01}, {"pair": "Gd2–Gd2", "distance_Å": 5.91, "neighbours": 8, "spins": "parallel", "J_meV": 0.01}, {"pair": "Gd2–Gd2", "distance_Å": 6.22, "neighbours": 2, "spins": "parallel", "J_meV": 0.01}]}, "structure": {"cell": {"a": 7.114, "c": 6.219}, "sites": [["Gd", "2a", 0, 0, 0], ["Gd", "2c", 0, 0.5, 0.25], ["V", "2b", 0, 0, 0.5], ["P", "2d", 0, 0.5, 0.75], ["O", "8i", 0.183, 0, 0.6762], ["O", "8i", 0.329, 0, 0.096]], "relaxed_in": "r²SCAN", "starting_structure": "a calculated one, made by putting other elements into a structure from the Materials Project or the Crystallography Open Database and relaxing it with the learned potential PET-OMat"}, "ground_state": {"method": "r²SCAN", "program": "dft", "energy_above_hull_meV_per_atom": 6, "magnetic_order": "ferrimagnetic", "kind_of_order_is_decided_in_this_method": false}, "notes_on_the_results": {"notes": ["They are fitted to E = −Σ J e·e over pairs of unit vectors, so a positive J favours parallel spins. There are 7 couplings, out to 7.1 Å, which take in those of longer bonds. The fit has no separate term for one bond within that reach, at 7.11 Å, so its coupling is either missing or taken in by others. The fit misses the energies by 0.00 meV per spin, where those energies span 1.3 meV per spin.", "All of one atom's couplings add up to: Gd1 +1.23, Gd2 +1.43 meV. In such a sum each counts as positive where it favours this order. In the model, parallel spins lie 1.3 meV per spin above this order, with the structure held.", "In the model this order is stable against every small turn, so no spiral, canting or other order lies lower.", "The magnons are from linear spin-wave theory without anisotropy, and long waves travel at 0.14 km/s in the fastest direction and 0.09 in the slowest.", "The remaining notes are on the crystal's structure and ground state.", "The magnetic order is undecided, since the lowest states are too close to rank with confidence. Its opposed Gd moments are equal, as in an antiferromagnet, and it counts as ferrimagnetic only because no symmetry relates their sites."]}, "run_times": {"this_property": ["r²SCAN single point, 14 runs (spin-polarised): from 21 s (12 atoms, 4×4×4 k-mesh) to 87 s (24 atoms, 32 k-points) on 4 vCPUs (Intel Xeon), summing to 14 min.", "UppASD, classical Heisenberg Monte Carlo temperature scan with the model's ground state and spin waves (2 spins and 20 couplings per cell, supercells of some thousands of spins): 24 s on 16 vCPUs (AMD EPYC).", "Together these used 64 vCPU-minutes."]}}